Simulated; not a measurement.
{"formula": "TiTaS4", "space_group": "C2/m", "property": "plasma frequency and Fermi velocity", "method": {"name": "r²SCAN+rVV10", "program": "The DFT code and BoltzTraP2 26.3.1", "known_error": "In our tests on 28 metals, its plasma frequencies missed the measured ones by 13% in the median and were mostly too high, most of all in the magnets Fe and FeSn, at 1.7 and 2.6 times the measured."}, "notes": ["BoltzTraP2 interpolated the bands from 463 irreducible k-points. The sums over the Fermi surface are at 300 K, without spin–orbit coupling. The plasma frequency is Drude's, unscreened. All electrons are taken to have one mean free path λ, which isn't calculated. Correlations that make electrons heavier are left out."], "structure": {"cell": {"a": 13.116, "b": 3.383, "c": 5.869, "beta": 116.69}, "sites": [["Ti", "2a", 0, 0, 0], ["Ta", "2d", 0, 0.5, 0.5], ["S", "4i", 0.1264, 0, 0.4573], ["S", "4i", 0.376, 0, 0.0407]], "relaxed_in": "r²SCAN+rVV10", "starting_structure": "a calculated one from the Alexandria database"}, "values": {"plasma_frequency_eV": 3.55, "rms_fermi_velocity_1e5_m_per_s": 5.05, "resistivity_times_mean_free_path_1e-16_ohm_m2": 20.3, "lowest_plasma_frequency_eV": 1.28, "highest_plasma_frequency_eV": 4.49, "resistivity_times_mean_free_path_along_best_axis_1e-16_ohm_m2": 13.0, "resistivity_times_mean_free_path_along_worst_axis_1e-16_ohm_m2": 150}, "ground_state": {"method": "r²SCAN+rVV10", "program": "dft", "energy_above_hull_meV_per_atom": 1, "magnetic_order": "none"}, "notes_on_the_results": {"notes": ["The plasma frequency is 4.49 eV along b, 4.00 along c and 1.28 normal to the bc plane, with a root mean square of 3.55. On their own k-mesh, these sums have 0.37 states per eV and atom at the Fermi level.", "The resistivity times λ is 13.0 × 10⁻¹⁶ Ω m² along b, 15.5 along c and 150 normal to the bc plane, with a harmonic mean of 20.3."]}, "run_times": {"this_property": ["r²SCAN+rVV10 single point with band energies, 3 runs (6 atoms, 384 k-points): from 8 s (bands at 176 k-points) to 12 s (bands at 463 k-points) on 16 vCPUs, summing to 30 s.", "BoltzTraP2, band interpolation and Boltzmann transport, 2 runs (6 atoms, 3 bands): 4 s (176 irreducible k-points) and 5 s (463 irreducible k-points) on 4 vCPUs (AMD EPYC).", "Together these used 8.6 vCPU-minutes."]}}